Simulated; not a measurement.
{"formula": "BiCuSF2", "space_group": "Cmcm", "property": "band gap", "method": {"name": "HSE06, without phonons or spin–orbit coupling, but for the values that name the coupling", "program": "dft", "known_error": "In our tests on 56 compounds of Tl, Pb or Bi, HSE06 without spin–orbit coupling missed the measured gap by 0.5 eV on average, and was usually too wide."}, "notes": ["The change that spin–orbit coupling makes to the gap is from HSE06 made self-consistent with it.", "In our tests on 16 gaps under 4 eV, HSE06 with the coupling was 0.2 eV narrower than measured on average, and it can be 1 eV narrower in an ionic crystal.", "Coordinates of k are in the reciprocal axes of the conventional cell."], "structure": {"cell": {"a": 3.864, "b": 12.629, "c": 7.251}, "sites": [["Bi", "4c", 0, 0.2607, 0.25], ["Cu", "4a", 0, 0, 0], ["S", "4c", 0, 0.913, 0.25], ["F", "8f", 0, 0.3142, 0.5604]], "relaxed_in": "r²SCAN", "starting_structure": "a calculated one from the Open Quantum Materials Database"}, "values": {"band_gap_eV": 2.82, "gap_type": "indirect", "valence_top_at": "Γ", "conduction_bottom_at": "zone-boundary point k = (0, 1, 0)", "least_direct_gap_eV": 3.06, "least_direct_gap_at": "zone-boundary point k = (0, 1, 0)", "band_gap_with_spin_orbit_eV": 2.45, "least_direct_gap_with_spin_orbit_eV": 2.66}, "ground_state": {"method": "r²SCAN", "program": "dft", "energy_above_hull_meV_per_atom": 72, "band_gap_eV": 1.91, "band_gap_with_spin_orbit_eV": 1.58, "magnetic_order": "none"}, "run_times": {"this_property": ["HSE06 single point with band energies (10 atoms, 48 k-points, bands at 1 k-point): 13 s on 16 vCPUs (AMD EPYC).", "HSE06 single point (10 atoms, 36 k-points): 10 s on 16 vCPUs (AMD EPYC).", "HSE06+SOC single point (10 atoms, 36 k-points): 63 s on 16 vCPUs (AMD EPYC).", "Together these used 23 vCPU-minutes."]}}